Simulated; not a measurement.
{"formula": "RbCaSbCl6", "space_group": "P312", "property": "spin–orbit splittings at the band edges", "method": {"name": "r²SCAN with spin–orbit coupling", "program": "dft", "known_error": "In our tests on 11 semiconductors with no atom heavier than tellurium, r²SCAN's split-off energies were typically 5% under the measured ones (in Carrier and Wei, arXiv:cond-mat/0403409), while its gaps are usually too narrow, and its spin splittings have had only one test against measurement (Sakano et al., arXiv:1205.3005)."}, "notes": ["The bands, and so the gap, were made self-consistent with spin–orbit coupling, with no atom moved.", "Coordinates of k are in the reciprocal axes of the conventional cell.", "The remaining notes are on the crystal's structure and ground state.", "The gap of a halide in r²SCAN+rVV10 is typically 25 to 35% too narrow, by our tests.", "With spin–orbit coupling a gap in r²SCAN+rVV10 is usually too narrow, so it needn't be nearer the real one than the gap without."], "values": {"r²SCAN_gap_without_the_coupling_eV": 3.81, "r²SCAN_gap_with_the_coupling_eV": 3.51, "valence_top_at": "near k = (0.33, 0.33, 0.23)", "conduction_bottom_at": "near k = (0.33, 0.33, 0.23)", "valence_spin_splitting_meV": 9, "conduction_spin_splitting_meV": 270}, "structure": {"cell": {"a": 7.045, "c": 6.826}, "sites": [["Rb", "1a", 0, 0, 0], ["Ca", "1d", "1/3", "2/3", 0.5], ["Sb", "1f", "2/3", "1/3", 0.5], ["Cl", "6l", 0.3777, 0.0069, 0.7244]], "relaxed_in": "r²SCAN+rVV10", "starting_structure": "a calculated one from the Alexandria database"}, "ground_state": {"method": "r²SCAN+rVV10", "program": "dft", "energy_above_hull_meV_per_atom": 42, "magnetic_order": "none"}, "notes_on_the_results": {"notes": ["Without the coupling, neither edge is a threefold level that lies clear of the other bands, so no split-off energy is given.", "Spins at the valence edge: the band's two branches lie 9.2 meV apart. The edge is a valley away from the k-points at which time reversal makes them meet, so it has no linear coefficient.", "Spins at the conduction edge: the band's two branches lie 272 meV apart, with their spins along [0 0 1]. The edge is a valley away from the k-points at which time reversal makes them meet, so it has no linear coefficient. Of such points the band comes nearest to the edge at A, 156 meV higher, near which its branches part by 2αk, with α of 0.19 eV Å in every direction."]}, "run_times": {"this_property": ["r²SCAN single point, 2 runs (9 atoms): 6 s (4×4×4 k-mesh) and 8 s (150 k-points) on 4 vCPUs (AMD EPYC).", "r²SCAN single point with band energies, 2 runs (9 atoms, 4×4×4 k-mesh): 7 s (bands at 8 k-points) and 10 s (bands at 35 k-points) on 4 vCPUs (AMD EPYC).", "r²SCAN+SOC single point with band energies (9 atoms, 4×4×4 k-mesh, with a search for the band edges over many further k-points): 16 s on 16 vCPUs (AMD EPYC).", "Together these used 6.3 vCPU-minutes."]}}